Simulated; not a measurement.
{"series": "The ions of CoI(CO)ₙ, in the gas", "what_changes": "the number of CO ligands, n", "about": "These values are gathered from the members' own records, and the series may have further members that aren't given here. A pair of members is compared in the methods that have both. The methods disagree on it if two put it in opposite orders, each by more than any stated margin, and it's otherwise too close to tell if one is within that margin. Signs are counted likewise. A percentage is null where the mean size is within the margin. Agreement between methods doesn't show that they're right.", "quantities": [{"quantity": "the vertical ionisation energy, in eV", "methods_and_checks": ["Single points in PySCF, in a triple-zeta basis with diffuse functions (quadruple zeta for CCSD(T)), on ωB97X-D3(BJ) structures, with a shared spin–orbit shift and, unless the value is vertical, zero-point energy. A member may never have been made. The check that follows covers only the members that are marked as within it. On 24 measured vertical ionisation energies of transition metals' compounds (d⁰ and d¹⁰ halides and oxides, metallocenes and two carbonyls), ωB97M-V is off by a mean of 0.22 eV (2.3%), which passes the limit of 5% that was set beforehand, as do its trends."], "members": [{"member": "CoI", "note": "In r²SCAN-D4, CoI⁺ at the neutral's structure slid away from the electronic state that it started in.", "ωB97M-V": 8.39, "PBE0-D3(BJ)": 8.17, "r²SCAN-D4": 8.12, "B2GP-PLYP-D3(BJ)": 8.62, "CCSD(T)": 8.26}, {"member": "CoI(CO)", "note": "The double hybrid lies 0.78 eV outside the other functionals' range for this value. Either side may be wrong, as where one determinant describes a species badly. In B2GP-PLYP-D3(BJ), CoI(CO)⁺ at the neutral's structure slid away from the electronic state that it started in.", "ωB97M-V": 8.56, "PBE0-D3(BJ)": 8.51, "r²SCAN-D4": 8.55, "B2GP-PLYP-D3(BJ)": 9.34, "CCSD(T)": 8.68}, {"member": "CoI(CO)2", "note": "In ωB97M-V, CoI(CO)2⁺ at the neutral's structure is a mixture of spins (⟨S²⟩ is 1.49, against 0.75 for a pure doublet), and no energy is corrected for that. The run of CoI(CO)2⁺ at the neutral's structure with spin–orbit coupling didn't converge in its own spin, so its values lack that shift.", "ωB97M-V": 8.62, "PBE0-D3(BJ)": 8.72, "r²SCAN-D4": 8.74, "B2GP-PLYP-D3(BJ)": 8.71, "CCSD(T)": 8.67}, {"member": "CoI(CO)3", "note": "The methods disagree on the spin of CoI(CO)3: the singlet is lower in B2GP-PLYP-D3(BJ), by up to 0.24 eV. The relaxed CoI(CO)3 is taken as the triplet in every method. In ωB97M-V, CoI(CO)3⁺ at the neutral's structure is a mixture of spins (⟨S²⟩ is 1.57, against 0.75 for a pure doublet), and no energy is corrected for that.", "ωB97M-V": 8.32, "PBE0-D3(BJ)": 8.45, "r²SCAN-D4": 8.5, "B2GP-PLYP-D3(BJ)": 8.44, "CCSD(T)": 8.39}], "agreement": {"margin": 0.05, "all methods": {"on_each_member's_sign": {"agree": 4, "disagree": 0}, "on_each_pair's_order": {"agree": 3, "disagree": 2, "too_close_to_tell": 1}}, "PBE0-D3(BJ) against ωB97M-V": {"on_each_member's_sign": {"agree": 4, "disagree": 0}, "on_each_pair's_order": {"agree": 5, "disagree": 1}, "mean_difference": -0.01, "mean_absolute_difference_as_percent_of_the_mean_size": 1.5, "mean_absolute_difference_in_changes_between_members_as_percent_of_their_mean_size": 112.1}, "r²SCAN-D4 against ωB97M-V": {"on_each_member's_sign": {"agree": 4, "disagree": 0}, "on_each_pair's_order": {"agree": 4, "disagree": 1, "too_close_to_tell": 1}, "mean_difference": 0.005, "mean_absolute_difference_as_percent_of_the_mean_size": 1.7, "mean_absolute_difference_in_changes_between_members_as_percent_of_their_mean_size": 138.3}, "B2GP-PLYP-D3(BJ) against ωB97M-V": {"on_each_member's_sign": {"agree": 4, "disagree": 0}, "on_each_pair's_order": {"agree": 5, "disagree": 1}, "mean_difference": 0.305, "mean_absolute_difference_as_percent_of_the_mean_size": 3.6, "mean_absolute_difference_in_changes_between_members_as_percent_of_their_mean_size": 203.7}, "CCSD(T) against ωB97M-V": {"on_each_member's_sign": {"agree": 4, "disagree": 0}, "on_each_pair's_order": {"agree": 4, "disagree": 1, "too_close_to_tell": 1}, "mean_difference": 0.0275, "mean_absolute_difference_as_percent_of_the_mean_size": 1.1, "mean_absolute_difference_in_changes_between_members_as_percent_of_their_mean_size": 72.0}}}, {"quantity": "the adiabatic ionisation energy, in eV", "methods_and_checks": ["Single points in PySCF, in a triple-zeta basis with diffuse functions (quadruple zeta for CCSD(T)), on ωB97X-D3(BJ) structures, with a shared spin–orbit shift and, unless the value is vertical, zero-point energy. A member may never have been made. Each ion has the lowest form that any start reached. Other isomers weren't searched for, and may lie lower. The check that follows covers only the members that are marked as within it. On 23 measured adiabatic ionisation energies of transition metals' compounds (small oxides, carbonyls, Cp compounds and three monofluorides), ωB97M-V is off by a mean of 0.22 eV (2.9%), which passes the limit of 5% that was set beforehand, as do its trends."], "members": [{"member": "CoI", "note": "In PBE0-D3(BJ) and r²SCAN-D4, CoI⁺ slid away from the electronic state that it started in.", "ωB97M-V": 8.39, "PBE0-D3(BJ)": 8.12, "r²SCAN-D4": 8.1, "B2GP-PLYP-D3(BJ)": 8.62, "CCSD(T)": 8.26}, {"member": "CoI(CO)", "note": "The methods disagree on the spin of CoI(CO)⁺: the doublet is lower in B2GP-PLYP-D3(BJ), by up to 0.09 eV. The relaxed CoI(CO)⁺ is taken as the quartet in every method.", "ωB97M-V": 8.45, "PBE0-D3(BJ)": 8.45, "r²SCAN-D4": 8.62, "B2GP-PLYP-D3(BJ)": 9.03, "CCSD(T)": 8.55}, {"member": "CoI(CO)2", "note": "The methods disagree on the spin of CoI(CO)2⁺: the doublet is lower in B2GP-PLYP-D3(BJ), by up to 0.40 eV. The relaxed CoI(CO)2⁺ is taken as the quartet in every method. In B2GP-PLYP-D3(BJ) the adiabatic ionisation energy is above the vertical one, by up to 0.42 eV in electronic energy, which a method's own lowest structures and states couldn't give. These are single points on ωB97X-D3(BJ)'s, so at least one of the two values is poor there. Its own record has more doubts.", "ωB97M-V": 8.41, "PBE0-D3(BJ)": 8.45, "r²SCAN-D4": 8.7, "B2GP-PLYP-D3(BJ)": 9.06, "CCSD(T)": 8.49}, {"member": "CoI(CO)3", "note": "The methods disagree on the spin of CoI(CO)3: the singlet is lower in B2GP-PLYP-D3(BJ), by up to 0.24 eV. The relaxed CoI(CO)3 is taken as the triplet in every method. The quartet of CoI(CO)3⁺ lies too close to its doublet to be sure of its spin.", "ωB97M-V": 8.27, "PBE0-D3(BJ)": 8.3, "r²SCAN-D4": 8.47, "B2GP-PLYP-D3(BJ)": 8.66, "CCSD(T)": 8.35}], "agreement": {"margin": 0.05, "all methods": {"on_each_member's_sign": {"agree": 4, "disagree": 0}, "on_each_pair's_order": {"agree": 3, "disagree": 2, "too_close_to_tell": 1}}, "PBE0-D3(BJ) against ωB97M-V": {"on_each_member's_sign": {"agree": 4, "disagree": 0}, "on_each_pair's_order": {"agree": 3, "disagree": 1, "too_close_to_tell": 2}, "mean_difference": -0.05, "mean_absolute_difference_as_percent_of_the_mean_size": 1.0, "mean_absolute_difference_in_changes_between_members_as_percent_of_their_mean_size": 171.4}, "r²SCAN-D4 against ωB97M-V": {"on_each_member's_sign": {"agree": 4, "disagree": 0}, "on_each_pair's_order": {"agree": 3, "disagree": 1, "too_close_to_tell": 2}, "mean_difference": 0.0925, "mean_absolute_difference_as_percent_of_the_mean_size": 2.8, "mean_absolute_difference_in_changes_between_members_as_percent_of_their_mean_size": 316.1}, "B2GP-PLYP-D3(BJ) against ωB97M-V": {"on_each_member's_sign": {"agree": 4, "disagree": 0}, "on_each_pair's_order": {"agree": 3, "disagree": 0, "too_close_to_tell": 3}, "mean_difference": 0.462, "mean_absolute_difference_as_percent_of_the_mean_size": 5.5, "mean_absolute_difference_in_changes_between_members_as_percent_of_their_mean_size": 258.9}, "CCSD(T) against ωB97M-V": {"on_each_member's_sign": {"agree": 4, "disagree": 0}, "on_each_pair's_order": {"agree": 3, "disagree": 1, "too_close_to_tell": 2}, "mean_difference": 0.0325, "mean_absolute_difference_as_percent_of_the_mean_size": 1.2, "mean_absolute_difference_in_changes_between_members_as_percent_of_their_mean_size": 123.2}}}, {"quantity": "the adiabatic electron affinity, in eV", "methods_and_checks": ["Single points in PySCF, in a triple-zeta basis with diffuse functions (quadruple zeta for CCSD(T)), on ωB97X-D3(BJ) structures, with a shared spin–orbit shift and, unless the value is vertical, zero-point energy. A member may never have been made. Each ion has the lowest form that any start reached. Other isomers weren't searched for, and may lie lower. The check that follows covers only the members that are marked as within it. On 36 measured adiabatic electron affinities of transition metals' compounds (mostly oxides and carbonyls, with only two halides), ωB97M-V is off by a mean of 0.20 eV (9.8%), which passes the limit of 12% that was set beforehand, as do its trends."], "members": [{"member": "CoI", "note": "The methods disagree on the spin of CoI⁻: the doublet is lower in B2GP-PLYP-D3(BJ), by up to 0.13 eV. The relaxed CoI⁻ is taken as the quartet in every method.", "ωB97M-V": 1.44, "PBE0-D3(BJ)": 1.55, "r²SCAN-D4": 1.69, "B2GP-PLYP-D3(BJ)": 0.99, "CCSD(T)": 1.55}, {"member": "CoI(CO)", "note": "ωB97M-V is 0.37 eV from CCSD(T) for this value, so the main value is unsure. In ωB97M-V, CoI(CO)⁻ is a mixture of spins (⟨S²⟩ is 0.92, against 0.75 for a pure doublet), and no energy is corrected for that.", "ωB97M-V": 1.72, "PBE0-D3(BJ)": 1.75, "r²SCAN-D4": 2.07, "B2GP-PLYP-D3(BJ)": 1.41, "CCSD(T)": 2.1}, {"member": "CoI(CO)2", "note": "ωB97M-V is 0.49 eV from CCSD(T) for this value, so the main value is unsure. In ωB97M-V, CoI(CO)2⁻ is a mixture of spins (⟨S²⟩ is 0.98, against 0.75 for a pure doublet), and no energy is corrected for that.", "ωB97M-V": 1.64, "PBE0-D3(BJ)": 1.85, "r²SCAN-D4": 2.29, "B2GP-PLYP-D3(BJ)": 1.5, "CCSD(T)": 2.13}, {"member": "CoI(CO)3", "note": "The methods disagree on the spin of CoI(CO)3: the singlet is lower in B2GP-PLYP-D3(BJ), by up to 0.24 eV. The relaxed CoI(CO)3 is taken as the triplet in every method. ωB97M-V is 0.47 eV from CCSD(T) for this value, so the main value is unsure. Its own record has more doubts.", "ωB97M-V": 1.92, "PBE0-D3(BJ)": 2.15, "r²SCAN-D4": 2.6, "B2GP-PLYP-D3(BJ)": 1.92, "CCSD(T)": 2.39}], "agreement": {"margin": 0.05, "all methods": {"on_each_member's_sign": {"agree": 4, "disagree": 0}, "on_each_pair's_order": {"agree": 5, "disagree": 1}}, "PBE0-D3(BJ) against ωB97M-V": {"on_each_member's_sign": {"agree": 4, "disagree": 0}, "on_each_pair's_order": {"agree": 5, "disagree": 1}, "mean_difference": 0.145, "mean_absolute_difference_as_percent_of_the_mean_size": 8.6, "mean_absolute_difference_in_changes_between_members_as_percent_of_their_mean_size": 46.1}, "r²SCAN-D4 against ωB97M-V": {"on_each_member's_sign": {"agree": 4, "disagree": 0}, "on_each_pair's_order": {"agree": 5, "disagree": 1}, "mean_difference": 0.483, "mean_absolute_difference_as_percent_of_the_mean_size": 28.7, "mean_absolute_difference_in_changes_between_members_as_percent_of_their_mean_size": 104.6}, "B2GP-PLYP-D3(BJ) against ωB97M-V": {"on_each_member's_sign": {"agree": 4, "disagree": 0}, "on_each_pair's_order": {"agree": 5, "disagree": 1}, "mean_difference": -0.225, "mean_absolute_difference_as_percent_of_the_mean_size": 13.4, "mean_absolute_difference_in_changes_between_members_as_percent_of_their_mean_size": 100.0}, "CCSD(T) against ωB97M-V": {"on_each_member's_sign": {"agree": 4, "disagree": 0}, "on_each_pair's_order": {"agree": 5, "disagree": 0, "too_close_to_tell": 1}, "mean_difference": 0.363, "mean_absolute_difference_as_percent_of_the_mean_size": 21.6, "mean_absolute_difference_in_changes_between_members_as_percent_of_their_mean_size": 80.9}}}, {"quantity": "the peak of the total cross section for ionisation by electrons, in Å²", "methods_and_checks": ["The binary-encounter-Bethe (BEB) model, on PySCF's Hartree–Fock orbitals with its threshold moved to DFT's ionisation energy, or on G₀W₀'s levels from ωB97X-D3(BJ). Both have core potentials beyond Ne. On 1 measured peak cross section of a transition metal's compound, BEB on Hartree–Fock's levels is off by 0.30 Å² (2.0%), but that is too few to judge."], "members": [{"member": "CoI", "BEB on Hartree–Fock's levels": 9.23, "BEB on G₀W₀'s levels": 9.14}, {"member": "CoI(CO)", "BEB on Hartree–Fock's levels": 11.1, "BEB on G₀W₀'s levels": 12.1}, {"member": "CoI(CO)2", "BEB on Hartree–Fock's levels": 13.0, "BEB on G₀W₀'s levels": 14.7}, {"member": "CoI(CO)3", "note": "The methods disagree on the spin of CoI(CO)3: the singlet is lower in B2GP-PLYP-D3(BJ), by up to 0.24 eV. The relaxed CoI(CO)3 is taken as the triplet in every method.", "BEB on Hartree–Fock's levels": 15.7, "BEB on G₀W₀'s levels": 17.4}], "agreement": {"BEB on G₀W₀'s levels against BEB on Hartree–Fock's levels": {"on_each_member's_sign": {"agree": 4, "disagree": 0}, "on_each_pair's_order": {"agree": 6, "disagree": 0}, "mean_difference": 1.08, "mean_absolute_difference_as_percent_of_the_mean_size": 9.2, "mean_absolute_difference_in_changes_between_members_as_percent_of_their_mean_size": 28.5}}}, {"quantity": "the mean static electronic polarisability, in Å³", "methods_and_checks": ["ωB97M-V without its VV10 term, in PySCF, with all electrons in x2c-TZVPPall and diffuse functions. The polarisability is the electronic part alone, from the dipole in small static fields. The check that follows covers only the members that are marked as within it. On 16 measured polarisabilities (of hydrides, halides, three metallocenes and OsO4), ωB97M-V is off by a mean of 0.31 Å³ (3.6%), which passes the limit of 6% that was set beforehand, as do its trends."], "members": [{"member": "CoI", "ωB97M-V": 10.0}, {"member": "CoI(CO)", "ωB97M-V": 12.4}, {"member": "CoI(CO)2", "ωB97M-V": 14.4}, {"member": "CoI(CO)3", "note": "The methods disagree on the spin of CoI(CO)3: the singlet is lower in B2GP-PLYP-D3(BJ), by up to 0.24 eV. The relaxed CoI(CO)3 is taken as the triplet in every method.", "ωB97M-V": 16.5}]}]}